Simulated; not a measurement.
{"formula": "GeP2Se6", "space_group": "R3", "property": "Raman spectrum", "method": {"name": "harmonic modes at Γ, from force constants by displacements in r²SCAN+rVV10, and Born charges and Raman tensors by perturbation theory in r²SCAN, with Placzek's formula for a powder's areas at 532 nm and 300 K, off resonance", "program": "The DFT code, with our own scripts for the modes, their symmetries and their areas", "known_error": "In our tests on 40 insulators, half of 110 measured Raman lines were met within 1.4%, and nine in ten within 7%; the line of largest area was the one that is measured strongest in 8 of 10 crystals (whose spectra we took from memory), and no efficiency was set against a measured one."}, "notes": ["Strongest means of largest area. Widths aren't calculated, and a narrow line may stand taller.", "Only a few kinds of bond are examined in naming a mode's motion, so it may also stretch others.", "Polar modes are given at their transverse frequencies, with only the Raman area that is scattered within about 15 cm⁻¹ of those. Their longitudinal and oblique waves scatter at other frequencies, and are left out of the lines, the total and the shares.", "Stability away from Γ wasn't calculated."], "caution": "Some of these results are doubtful; see the notes after them.", "structure": {"cell": {"a": 6.245, "c": 19.825}, "sites": [["Ge", "3a", 0, 0, 0], ["P", "3a", 0, 0, 0.2759], ["P", "3a", 0, 0, 0.3878], ["Se", "9b", 0.0048, 0.3181, 0.084], ["Se", "9b", 0.005, 0.6907, 0.9147]], "relaxed_in": "r²SCAN+rVV10", "starting_structure": "a calculated one from the Alexandria database"}, "values": {"lines_allowed_by_symmetry": 16, "strongest_line_cm-1": 154, "strongest_line_percent_of_area": 57, "strongest_line_efficiency_1e-9_per_cm_per_sr": 43000, "total_efficiency_1e-9_per_cm_per_sr": 75000, "lines": [{"frequency_cm-1": 60, "symmetry": "E", "area_percent_of_strongest": 6, "kinetic_energy_and_motion": "Se 97%; turns P₂Se₆ groups"}, {"frequency_cm-1": 76, "symmetry": "A", "area_percent_of_strongest": "<1", "kinetic_energy_and_motion": "Se 89%; turns P₂Se₆ groups"}, {"frequency_cm-1": 87, "symmetry": "E", "area_percent_of_strongest": 2, "kinetic_energy_and_motion": "Se 89%; bends P₂Se₆ groups"}, {"frequency_cm-1": 89, "symmetry": "A", "area_percent_of_strongest": 39, "kinetic_energy_and_motion": "Se 100%; bends P₂Se₆ groups"}, {"frequency_cm-1": 123, "symmetry": "E", "area_percent_of_strongest": 1, "kinetic_energy_and_motion": "Se 88%; bends P₂Se₆ groups"}, {"frequency_cm-1": 127, "symmetry": "A", "area_percent_of_strongest": "<1", "kinetic_energy_and_motion": "Se 40%, P 35%, Ge 25%; bends P₂Se₆ groups"}, {"frequency_cm-1": 136, "symmetry": "E", "area_percent_of_strongest": 4, "kinetic_energy_and_motion": "Se 55%, Ge 41%"}, {"frequency_cm-1": 154, "symmetry": "A", "area_percent_of_strongest": 100, "kinetic_energy_and_motion": "Se 99%; bends P₂Se₆ groups"}, {"frequency_cm-1": 164, "symmetry": "E", "area_percent_of_strongest": 4, "kinetic_energy_and_motion": "Se 92%; bends P₂Se₆ groups"}, {"frequency_cm-1": 174, "symmetry": "E", "area_percent_of_strongest": "<1", "kinetic_energy_and_motion": "Se 65%, Ge 32%; stretches Ge–Se"}, {"frequency_cm-1": 215, "symmetry": "A", "area_percent_of_strongest": 12, "kinetic_energy_and_motion": "Se 89%"}, {"frequency_cm-1": 216, "symmetry": "A", "area_percent_of_strongest": 2, "kinetic_energy_and_motion": "Se 68%, Ge 30%; stretches Ge–Se"}, {"frequency_cm-1": 316, "symmetry": "A", "area_percent_of_strongest": "<1", "kinetic_energy_and_motion": "P 53%, Se 33%; stretches P–Se symmetrically"}, {"frequency_cm-1": 424, "symmetry": "E", "area_percent_of_strongest": "<1", "kinetic_energy_and_motion": "P 80%, Se 20%; stretches P–Se antisymmetrically"}, {"frequency_cm-1": 436, "symmetry": "E", "area_percent_of_strongest": "<1", "kinetic_energy_and_motion": "P 83%, Se 16%; stretches P–Se antisymmetrically"}, {"frequency_cm-1": 471, "symmetry": "A", "area_percent_of_strongest": 2, "kinetic_energy_and_motion": "P 96%"}], "optical_modes_by_where_symmetry_allows_them": {"Raman and infrared": "8A + 8E"}, "mean_electronic_permittivity": 9.81}, "ground_state": {"method": "r²SCAN+rVV10", "program": "dft", "energy_above_hull_meV_per_atom": 5, "magnetic_order": "none"}, "notes_on_the_results": {"notes": ["In the vibration at 154 cm⁻¹, with the largest move of an atom taken as 0.1 Å, the first-order changes of length include +0.05 Å for P–P (2.22 Å long) and +0.09 to +0.10 Å for Ge–Se (2.58 Å long).", "For the three strongest lines, the sites with at least 15% of the kinetic energy are: Se1 (51%) and Se2 (48%) in the A line at 154 cm⁻¹; Se1 (61%) and Se2 (39%) in the A line at 89 cm⁻¹; Se2 (72%) and Se1 (17%) in the A line at 215 cm⁻¹. An element's sites are numbered in the structure's order.", "With a least direct gap of only 0.72 eV in r²SCAN+rVV10, the Raman strengths are rough, and in our test a gap of 1.2 eV gave ZnO the wrong strongest line. They grow fast as a gap narrows, so any error in the gap shows in them, and a laser of 2.33 eV that is near the real gap, or above it, gives other strengths, by resonance.", "The remaining notes are on the crystal's structure and ground state.", "At its size, the gap in r²SCAN+rVV10 is typically 20 to 40% too narrow, by our tests, and can be under half the real one."]}, "run_times": {"this_property": ["r²SCAN+rVV10 finite-difference Γ-point phonons with their ground state (9 atoms, 196 k-points): 1.7 min on 16 vCPUs (AMD EPYC).", "r²SCAN DFPT permittivity and Born charges with their ground state (9 atoms, 196 k-points, further k-points of its own for the field's response): 92 s on 16 vCPUs (AMD EPYC).", "r²SCAN DFPT Raman tensors and χ⁽²⁾ with their ground state (9 atoms, 4×4×4 k-mesh, 8×8×8 k-mesh for the density and further k-points of its own for the field's response): 24 min on 16 vCPUs (Intel Xeon).", "Together these used 7.2 vCPU-hours."]}}